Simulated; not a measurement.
{"formula": "Cr5Si3", "space_group": "I4/mcm", "property": "core-level shift in X-ray photoemission", "of": {"line": "Si 2p", "reference": "silicon, in space group 227"}, "method": {"name": "r²SCAN without spin–orbit coupling, with a core electron lifted to the Fermi level on one atom in a supercell of 48 atoms, and the valence electrons relaxed (ΔSCF). Our own script subtracts the reference crystal's result", "program": "VASP 6.6.1, with our DFT code and pydefect 0.10.1 for a charged supercell's images", "known_error": "Our only tests on magnets were ten lines of Fe, Co, Ni, NiO, Co₃Sn₂S₂, CuBi₂O₄ and VN (to which r²SCAN gives moments), of which divalent Cu's lay 1.5 eV below the measured one, and the others from 0.7 below to 0.4 above, while in ionic oxides without moments most lines were about 1 eV too high."}, "notes": ["The spins were started in the crystal's antiferromagnetic order. The reference, silicon, is calculated with no moments allowed, so any shift includes what the moments themselves do.", "The reference is counted from its valence band's top, so the shift is higher than it would be from its Fermi level, by up to its gap. The reference's hole is corrected for its periodic images, and that is subtracted with it.", "The sites of Si are numbered as the structure lists them, and a value without a site is the mean over its atoms.", "A positive shift is a higher binding energy than the reference's. The initial-state part is from the level's depth in the ground state, and the screening part is positive where the hole is screened less well than in the reference. Satellites, vibrations and surfaces are left out.", "The level's depth is from the crystal's own cell, and the screening part from two runs of the supercell with the same settings, with the hole and without. There the hole's atom is a species of its own, and the others may have softer PAW files.", "The reference was calculated at its measured structure.", "The remaining notes are on the crystal's structure and ground state.", "A real form can lie above another if it is made at high pressure or temperature. DFT can also misrank two forms, as r²SCAN puts rutile above anatase, and hcp Co above bcc.", "r²SCAN puts the magnetic metals Cr, Fe and Co too low in energy beside many of their compounds, so one that has been made can seem unstable, most of all where that element is among its competing phases.", "r²SCAN can give a metal moments that are too large, or that the real one lacks, and can choose the wrong order."], "caution": "The crystal's structure or ground state is in some doubt; see the notes after the results.", "values": {"binding_energy_from_the_fermi_level_eV": 98.8, "binding_energy_shift_eV": 0.01, "initial_state_part_eV": 0.22, "screening_part_eV": -0.21, "binding_energy_from_the_fermi_level_by_site_eV": {"Si1": 98.95, "Si2": 98.72}, "binding_energy_shift_by_site_eV": {"Si1": 0.16, "Si2": -0.07}, "initial_state_part_by_site_eV": {"Si1": 0.34, "Si2": 0.15}, "screening_part_by_site_eV": {"Si1": -0.18, "Si2": -0.22}, "counted_from": "the Fermi level", "reference_counted_from": "the valence band's top"}, "structure": {"cell": {"a": 9.171, "c": 4.637}, "sites": [["Cr", "4b", 0, 0.5, 0.25], ["Cr", "16k", 0.078, 0.2262, 0], ["Si", "4a", 0, 0, 0.25], ["Si", "8h", 0.1647, 0.6647, 0]], "relaxed_in": "r²SCAN", "starting_structure": "a measured one from the Crystallography Open Database"}, "ground_state": {"method": "r²SCAN", "program": "our DFT code", "energy_above_hull_meV_per_atom": 26, "magnetic_order": "antiferromagnetic"}, "notes_on_the_results": {"notes": ["The remaining notes are on the crystal's structure and ground state.", "The crystal lies 26 meV per atom above another structure of this formula, one built by analogy with a form of Mn₅Si₃, in space group P6_3/mcm.", "In its magnetic order, a distortion strains the crystal by up to 0.6% and shifts atoms by up to 0.04 Å, which is averaged out in the structure that is given."]}, "run_times": {"this_property": ["Our DFT code, r²SCAN DFPT permittivity and Born charges with their ground state (2 atoms, 9×9×9 k-mesh, 10×10×10 k-mesh for the field's response in a reduced basis): 9 s on 4 vCPUs (Intel Xeon).", "pydefect, image-charge correction: 2 s on 4 vCPUs (AMD EPYC).", "Its runs, timed or not, include those on its reference."]}}